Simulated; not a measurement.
{"formula": "Y8Ru", "space_group": "P-62m", "property": "Mössbauer parameters", "of": {"nucleus": "99Ru"}, "method": {"name": "r²SCAN", "program": "dft", "known_error": "In our tests its isomer shifts missed 11 measured ones by 0.06 mm/s on average, of a range of 1.9."}, "notes": ["The parameters are for atoms at rest. Velocities are for the γ ray of 89.4 keV. The coupling is eQVzz, for the excited level's tabulated quadrupole moment Q of +231 mb (Stone, IAEA, INDC(NDS)-0833, 2021).", "The hyperfine field rests on the calculated magnetic order, leaves out its orbital and dipolar parts, which can be as large, and isn't given as a value. In our tests on two oxides, with parallel spins, it was 0.9 and 2.9 times the measured one.", "The isomer shift is against Ru metal, from the density at the nucleus by a straight line that is fitted to the measured shifts of 11 sites. Four of those are complex ions, which we calculated in salts of our own choice. We haven't compared this nucleus's calculated couplings with measured ones.", "The gradients are those of the magnetic state, whose order, uneven filling of the orbitals or slight distortion can give a site a gradient or an asymmetry that the structure's symmetry forbids."], "caution": "The crystal's structure or ground state is in some doubt; see the notes after the results.", "values": {"sites": {"Ru": {"isomer_shift_mm_per_s": 0.15, "quadrupole_coupling_mm_per_s": 0.18, "Vzz_1e21_V_per_m2": 2.38, "asymmetry": 0.28, "Vzz_axis": "along c", "contact_hyperfine_field_T": null}}}, "structure": {"cell": {"a": 9.157, "c": 3.735}, "sites": [["Y", "2c", "1/3", "2/3", 0], ["Y", "3f", 0.2363, 0, 0], ["Y", "3g", 0.6168, 0, 0.5], ["Ru", "1b", 0, 0, 0.5]], "relaxed_in": "r²SCAN", "starting_structure": "a calculated one from the Open Quantum Materials Database"}, "ground_state": {"method": "r²SCAN", "program": "dft", "energy_above_hull_meV_per_atom": 72, "magnetic_order": "antiferromagnetic"}, "notes_on_the_results": {"notes": ["At Ru the calculation gives a contact hyperfine field of size 11.3 T.", "The remaining notes are on the crystal's structure and ground state.", "DFT often gives a metal weak moments that the real one lacks, so this one's may not be real.", "In its magnetic order, a distortion strains the crystal by up to 0.4% and shifts atoms by up to 0.07 Å, which is averaged out in the structure that is given."]}, "run_times": {"this_property": ["r²SCAN single point with electric field gradients, 3 runs (18 atoms, spin-polarised): from 12 min (160 k-points) to 18 min (360 k-points) on 16 vCPUs (AMD EPYC), summing to 42 min.", "r²SCAN single point (18 atoms, 160 k-points, spin-polarised): 13 min on 16 vCPUs (AMD EPYC).", "Together these used 15 vCPU-hours."]}}